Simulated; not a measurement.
{"formula": "CaTa4O11", "space_group": "P6_322", "property": "relaxed structure and ground state", "method": {"name": "r²SCAN+rVV10", "program": "dft", "spin_orbit_shift_from": {"band gap": "r²SCAN+rVV10+SOC", "formation energy": "r²SCAN+rVV10+SOC"}, "in_general": "The crystal is relaxed with density functional theory in a plane-wave PAW code, using r²SCAN+rVV10, with spin. That is r²SCAN, a meta-GGA functional, with the nonlocal rVV10 term for dispersion forces. DFT starts from a learned potential's guess (PET-MAD or PET-OMat) where that lies near the starting structure, and from the starting structure too where the guess goes far. A few collinear magnetic orders are tried wherever a moment survives, and the relaxation keeps the starting symmetry unless such an order lowers it. All this is at 0 K, for perfectly ordered crystals, without zero-point energy, spin–orbit coupling or a Hubbard U."}, "structure": {"cell": {"a": 6.204, "c": 12.269}, "sites": [["Ca", "2c", "1/3", "2/3", 0.25], ["Ta", "2d", "1/3", "2/3", 0.75], ["Ta", "6g", 0.6407, 0, 0], ["O", "4f", "1/3", "2/3", 0.0345], ["O", "6g", 0.2467, 0, 0], ["O", "12i", 0.0541, 0.4329, 0.656]], "relaxed_in": "r²SCAN+rVV10", "starting_structure": "a measured one from the Crystallography Open Database", "before_relaxation": {"space_group": "P6_322", "cell": {"a": 6.217, "c": 12.271}, "sites": [["Ca", "2c", "1/3", "2/3", 0.25], ["Ta", "2d", "1/3", "2/3", 0.75], ["Ta", "6g", 0.6411, 0, 0], ["O", "4f", "1/3", "2/3", 0.038], ["O", "6g", 0.25, 0, 0], ["O", "12i", 0.059, 0.43, 0.656]]}}, "values": {"volume_Å3_per_atom": 12.78, "density_g_per_cm3": 7.63, "formation_energy_eV_per_atom": -3.253, "cohesive_energy_eV_per_atom": 7.44, "band_gap_eV": 4.1, "least_direct_gap_eV": 4.17, "formation_energy_with_spin_orbit_eV_per_atom": -3.249, "band_gap_with_spin_orbit_eV": 3.89, "magnetic_order": "none"}, "measured": ["Measured at an unlisted temperature: a = 6.217 Å and c = 12.271 Å (Isobe et al., Acta Crystallographica B 31, 908, 1975; COD 2106525). The relaxed volume is 0.4% smaller. In the measured cell, the relaxed fractional coordinates put every atom within 0.05 Å of its measured place."], "notes_on_the_results": {"notes": ["Relaxed CaTa₄O₁₁: space group P6_322, 32 atoms in the primitive cell, 12.78 Å³ per atom, 7.63 g/cm³", "Neighbours: Ca has 8 O (6 at 2.45 and 2 at 2.64 Å). Ta1 has 6 O at 1.98 Å [TaO₆ octahedron, angles 81 to 101°]. Ta2 has 7 O (6 at 1.96 to 2.04 and 1 at 2.44 Å) [TaO₇ pentagonal bipyramid]. O1 has 3 Ta at 2.04 Å and 1 Ca at 2.64 Å. O2 has 3 Ta (2 at 1.98 and 1 at 2.44 Å, the nearest two 156° apart). O3 has 2 Ta at 1.96 and 1.98 Å (137° apart) and 1 Ca at 2.45 Å. The shortest Ta–Ta distance is 3.45 Å and Ca–Ta 3.58 Å.", "Formation energy: −3.253 eV per atom, from fcc Ca (space group Fm-3m), bcc Ta (space group Im-3m) and O₂ molecules.", "Magnetism: no moments survive from a start with parallel spins.", "Band gap (r²SCAN+rVV10): 4.10 eV, indirect, from A to a point near k = (0.32, 0.32, 0.2). The least direct gap is 4.17 eV, at a point near k = (0, 0, 0.25). Here k is in the reciprocal axes of the conventional cell.", "Band gap in r²SCAN+rVV10, with spin–orbit coupling: 3.89 eV, against 4.10 eV without it. With it the least direct gap is 4.06 eV.", "In r²SCAN+rVV10 the coupling raises the formation energy by 0.004 eV per atom, to −3.249."]}, "run_times": {"this_calculation": ["The learned potential PET-MAD, first guess at the structure, which DFT may not use (32 atoms): 18 s on 4 vCPUs (AMD EPYC).", "r²SCAN+rVV10 single point, 2 runs (32 atoms, 32 k-points): 20 s and 36 s (spin-polarised) on 4 vCPUs (AMD EPYC).", "r²SCAN+rVV10 single point (32 atoms, 108 k-points): 9 s on 16 vCPUs (AMD EPYC).", "r²SCAN+rVV10 relaxation (32 atoms, 32 k-points, 6 steps): 9 s on 16 vCPUs (AMD EPYC).", "r²SCAN+rVV10 single point with band energies, 3 runs (32 atoms, 32 k-points): from 8 s (bands at 12 k-points) to 16 s (bands at 41 k-points) on 16 vCPUs (AMD EPYC), summing to 36 s.", "r²SCAN+rVV10+SOC single point with band energies, 2 runs (32 atoms, 32 k-points): 27 s (with a search for the band edges over many further k-points) and 29 s (bands at 13 k-points) on 16 vCPUs (AMD EPYC).", "Together these used 34 vCPU-minutes."]}}